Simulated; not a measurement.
{"formula": "Hf3Fe2Pd", "space_group": "P4/mmm", "property": "electric field gradients and quadrupole couplings", "method": {"name": "r²SCAN", "program": "our DFT code", "known_error": "In our tests on 74 crystals, none a known magnet or with a U, 83 quadrupole couplings lay typically 10% from the measured ones, but small ones can be far off, and in four salts with nearly degenerate d orbitals Fe's Mössbauer splittings were mostly 1.6 to 3 times too large."}, "notes": ["The gradients are for atoms at rest. Vzz is the tensor's principal value of largest size. A coupling is the size of eQVzz/h, for the isotope's tabulated quadrupole moment Q (Stone, IAEA, INDC(NDS)-0833, 2021). A site's number counts its element's sites in the structure's order.", "Spin–orbit coupling is left out, which can move the gradients at and beside Hf. In our tests it moved some heavy elements' by next to nothing, and Bi's in Bi₂Se₃ by over half.", "The gradient at Pd is what is left of large parts that cancel. In our repeats of gradients over 0.3 × 10²¹ V/m² that passed our other checks, our DFT code's and VASP's sizes differed by over a quarter at 3 of 36 sites of Pd and 12 of 55 of Pt.", "The gradients are those of the magnetic state, whose order, uneven filling of the orbitals or slight distortion can give a site a gradient or an asymmetry that the structure's symmetry forbids. Where it makes a site's atoms differ, the largest is given. An NQR line leaves out the hyperfine field of that order, which would split it.", "The remaining notes are on the crystal's structure and ground state.", "r²SCAN puts the magnetic metals Cr, Fe and Co too low in energy beside many of their compounds, so one that has been made can seem unstable, most of all where that element is among its competing phases.", "r²SCAN can give a metal moments that are too large, or that the real one lacks, and can choose the wrong order."], "caution": "Some of these results are doubtful; see the notes after them.", "structure": {"cell": {"a": 3.202, "c": 9.686}, "sites": [["Hf", "1a", 0, 0, 0], ["Hf", "2g", 0, 0, 0.3187], ["Fe", "2h", 0.5, 0.5, 0.1677], ["Pd", "1d", 0.5, 0.5, 0.5]], "relaxed_in": "r²SCAN", "starting_structure": "a calculated one from the Alexandria database"}, "values": {"sites": {"Hf1": {"Vzz_1e21_V_per_m2": -3.87, "asymmetry": 0.0, "Vzz_axis": "along c (towards a neighbouring Hf)", "isotope": "177Hf", "quadrupole_coupling_size_MHz": 316, "highest_NQR_line_MHz": 67.7}, "Hf2": {"Vzz_1e21_V_per_m2": 5.05, "asymmetry": 0.0, "Vzz_axis": "along c", "isotope": "177Hf", "quadrupole_coupling_size_MHz": 412, "highest_NQR_line_MHz": 88.3}, "Fe": {"Vzz_1e21_V_per_m2": 1.15, "asymmetry": 0.0}, "Pd": {"Vzz_1e21_V_per_m2": -5.5, "asymmetry": 0.0, "isotope": "105Pd", "quadrupole_coupling_size_MHz": 87.8, "highest_NQR_line_MHz": 26.3}}}, "ground_state": {"method": "r²SCAN", "program": "our DFT code", "energy_above_hull_meV_per_atom": 64, "magnetic_order": "ferromagnetic"}, "repeats": [{"of": "a calculation of field gradients", "report": ["Electric field gradients at Hf, by VASP in r²SCAN, for the crystal at rest. Vzz is the tensor's principal value of largest size, in 10²¹ V/m², and η its asymmetry. C_Q is the size of eQVzz/h, for ¹⁷⁷Hf, which has spin 7/2 and Q = +3370 mb. Every atom is held where it was in our DFT code's calculation of the field gradients.", "Hf1: Vzz = −4.18 along c (towards a neighbouring Hf) and η = 0, so ¹⁷⁷Hf has C_Q = 341 MHz and its highest NQR line at 73.1 MHz.", "Hf2: Vzz = +4.96 along c and η = 0, so ¹⁷⁷Hf has C_Q = 404 MHz and its highest NQR line at 86.6 MHz.", "Of these sites Hf2 counts, since its gradient is the largest.", "Vzz at other sites: Fe +1.13, Pd −5.74.", "Spin–orbit coupling is left out, which can move the gradients at and beside Hf.", "In our tests in r²SCAN, gradients of over 10²¹ V/m² differed between the two codes by 2.5% in the median, and by 14% or more at one site in ten.", "The number of sites follows from the structure, which the repeat holds, so it isn't checked."]}], "notes_on_the_results": {"notes": ["At Fe and Pd, a coarser mesh of k-points may change the gradient by up to a quarter, or by 0.04 × 10²¹ V/m² where it is small."]}, "run_times": {"this_property": ["Our DFT code, r²SCAN single point with electric field gradients, 2 runs (6 atoms, spin-polarised): 36 s (1,960 k-points) and 2.2 min (3,888 k-points) on 16 vCPUs."]}}